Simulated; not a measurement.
{"formula": "Pt2SnBi3", "space_group": "Pm", "property": "orbital make-up of the electronic states", "method": {"name": "r²SCAN+rVV10, with Löwdin's projections of the states", "program": "our DFT code", "known_error": "In our tests on 61 crystals, our DFT code and VASP agreed within 0.05 eV on a centre and 1 point on a share nine times in ten, but another choice of orbitals often changes a share by 10 to 60% of itself, and typically moves a centre by 0.1 eV, or by 0.3 for an early metal's d and 0.7 for a metal's p."}, "notes": ["Our DFT code projects the states on free atoms' orbitals, made orthogonal by Löwdin's method, and our own script averages over energy, so counts and shares are approximate.", "A shell's centre is the mean energy of the middle 80% of its filled states, over all its element's atoms, and its marks are the means around their 10% and 90% points. Its count includes its share of the bonds, so a formally empty shell has one too.", "Energies are from the Fermi level, and states are counted down to −12 eV, or −17 for Sn 5s, Sn 5p, Bi 6s and Bi 6p. A shell may have gaps between its marks, so its centre is a mean and needn't be a level. Weight in a distant band can pull a mark far out, and the centre too.", "Densities of states are of both spins, and are converged to about 5%, except beside narrow peaks and in dips. Those at the Fermi level are averaged over about 0.1 eV, so beside a steep edge they take in its tail.", "The rest of the states lies in shells that aren't named, such as most elements' outer s, or in no orbital, as between the atoms. Most metals' empty p shells aren't projected on, so their neighbours' counts and shares take in part of that weight.", "These states are calculated without spin–orbit coupling, which would split Bi 6p, Pt 5d and Sn 5p."], "structure": {"cell": {"a": 5.571, "b": 4.038, "c": 6.805, "beta": 90.51}, "sites": [["Pt", "1a", 0, 0, 0], ["Pt", "1b", 0.4872, 0.5, 0.4896], ["Sn", "1a", 0.2134, 0, 0.3521], ["Bi", "1a", 0.7946, 0, 0.6247], ["Bi", "1b", 0.2842, 0.5, 0.8536], ["Bi", "1b", 0.7097, 0.5, 0.1335]], "relaxed_in": "r²SCAN+rVV10", "starting_structure": "a calculated one, made by putting other elements into a structure from the Materials Project or the Crystallography Open Database and relaxing it with the learned potential PET-OMat"}, "values": {"filled_shells": {"Pt 5d": {"electrons_per_atom": 9.0, "centre_eV": -3.7, "lower_mark_eV": -5.1, "upper_mark_eV": -2.3}, "Sn 5s": {"electrons_per_atom": 1.6, "centre_eV": -7.24, "lower_mark_eV": -9.0, "upper_mark_eV": -2.5}, "Sn 5p": {"electrons_per_atom": 2.5, "centre_eV": -3.02, "lower_mark_eV": -7.4, "upper_mark_eV": -0.6}, "Bi 6s": {"electrons_per_atom": 1.8, "centre_eV": -11.11, "lower_mark_eV": -12.5, "upper_mark_eV": -5.8}, "Bi 6p": {"electrons_per_atom": 3.1, "centre_eV": -3.14, "lower_mark_eV": -6.4, "upper_mark_eV": -0.7}}, "states_at_the_fermi_level_per_eV_per_atom": 0.28, "mean_states_per_eV_per_atom_in_ranges_from_the_fermi_level": {"−1.5 to 0 eV": 0.51, "−0.3 to 0 eV": 0.3, "0 to 0.3 eV": 0.3, "0 to 1.5 eV": 0.37}, "shares_at_the_fermi_level_percent": {"Bi 6p": 57, "Sn 5p": 15, "Pt 5d": 14, "Bi 6s": 5, "Sn 5s": 3, "the rest": 6}, "states_at_the_fermi_level_per_eV_per_atom_of_its_element": {"Pt 5d": 0.12, "Sn 5s": 0.047, "Sn 5p": 0.24, "Bi 6s": 0.026, "Bi 6p": 0.32}}, "ground_state": {"method": "r²SCAN+rVV10", "program": "our DFT code", "energy_above_hull_meV_per_atom": 21, "magnetic_order": "none"}, "notes_on_the_results": {"notes": ["Within 1.5 eV of the Fermi level the density of states, per eV and atom and averaged over about 0.1 eV, is highest (0.77) at the lower end of that range. Within 1.5 eV of the Fermi level it is lowest (0.27) at +0.05 eV."]}, "run_times": {"this_property": ["Our DFT code, r²SCAN+rVV10 single point with density of states (6 atoms, 315 k-points, 1,920-point k-mesh for the density of states): 47 s on 16 vCPUs (AMD EPYC)."]}}